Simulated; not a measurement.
{"formula": "YGaSn2", "space_group": "I4/mmm", "property": "optical response and colour of a metal", "method": {"name": "r²SCAN", "program": "dft", "known_error": "In our tests on 21 metals, its reflectance near 633 nm missed the measured one by 4 percentage points in the median, but by 19 to 28 in copper, TiN and AuAl₂, and in an earlier test by 38 in VN."}, "notes": ["The spectrum is that of independent particles, without local fields or spin–orbit coupling. The free electrons' damping isn't calculated, but taken as 0.1 eV. The transitions between bands are smeared by 0.1 eV, and their lifetimes, which would smooth peaks and dips, are left out.", "A reflectance is a flat surface's at normal incidence, and the colour is that of its mirror reflection in daylight. They and ε are means over polarisations. The film is free-standing and has that mean ε, and the sunlight is AM1.5G. The sphere is far smaller than the wavelength, and a value for a range is a mean over photon energy.", "The lowest plasmon is taken as the first energy at which ε₁ rises through zero with an ε₂ under 2, or under 5 if that zero is sharp. The strongest peak of energy loss can lie far higher. Over 8 eV ε₁ often grazes zero, so the plasmon can be many eV wide, and another zero could have counted. Its energy hasn't been tested against measurement.", "The remaining notes are on the crystal's structure and ground state.", "r²SCAN puts grey tin, the reference for Sn, about 0.1 eV per atom too far below white tin, the metal (against the real difference in Mehl et al., arXiv:2010.07168). So a metal's formation energy can be about 0.1 eV too high for each Sn atom, as our fit to measured intermetallics also finds, with a wide scatter. That changes its energy above the hull only where elemental Sn is a competing phase."], "values": {"unscreened_plasma_energy_of_free_electrons_eV": 5.52, "least_unscreened_plasma_energy_over_polarisations_eV": 4.69, "polarisation_of_plasmon_and_onset": "across c", "lowest_plasmon_eV": 13.88, "interband_onset_eV": null, "reflectance_percent": {"450 nm": 73, "550 nm": 73, "633 nm": 68, "650 nm": 68}, "permittivity_at_633_nm": {"ε1": -8.6, "ε2": 37}, "interband_ε2": {"0.5 eV": 71, "0.75 eV": 54, "1 eV": 53, "1.25 eV": 50, "1.5 eV": 44, "2 eV": 37, "3 eV": 15, "5 eV": 6.1}, "plasmonic_quality_−ε1/ε2_at_633_nm": 0.23, "colour_CIELAB": {"L*": 88, "a*": -3, "b*": -1, "C*": 3}, "sunlight_absorbed_by_an_opaque_piece_percent": 29, "daylight_through_a_10_nm_film_percent": 10, "width_of_hyperbolic_range_eV": 0.0, "absorption_of_a_small_sphere_in_water_um2_per_um3": {"400 to 700 nm": 8.3, "700 to 1350 nm": 3.0}, "mean_interband_ε2_from_800_to_2500_nm": 52}, "structure": {"cell": {"a": 4.399, "c": 9.773}, "sites": [["Y", "2a", 0, 0, 0], ["Ga", "2b", 0, 0, 0.5], ["Sn", "4d", 0, 0.5, 0.25]], "relaxed_in": "r²SCAN", "starting_structure": "a calculated one from the Alexandria database"}, "ground_state": {"method": "r²SCAN", "program": "dft", "energy_above_hull_meV_per_atom": 81, "magnetic_order": "none"}, "notes_on_the_results": {"notes": ["The free electrons' plasma energy is 5.52 eV (5.9 across c and 4.7 along c). The plasmon is given for light polarised across c, where the crystal conducts best. With the transitions between bands, the lowest plasmon lies at 13.88 eV, where that polarisation's ε₁ rises through zero and ε₂, with the free electrons' part, is 0.14.", "For light polarised across c, the ε₂ of the transitions between bands is already over 1 at 0.3 eV, the lowest energy that is looked at, so no onset is given. A clear window, in which it stays under 1 just above the plasmon, is looked for only where the plasmon lies under 5 eV.", "At 633 nm, by axis, ε is −16 + 37i across c and 5.4 + 39i along c. Depending on the polarisation, it reflects 71% across c and 62% along c, a contrast of 9 points.", "The absorption of a small sphere of it in water has no strong, clear peak between 0.5 and 5 eV, but rises to 73 μm² per μm³ by 5 eV. The sphere's plasmon needs ε₁ near −3.5 and a small ε₂.", "From 0.82 eV to 2.12 eV, ε₁ is negative for one polarisation and positive for another. But to count as hyperbolic it has to be larger in size than ε₂ in both, and no such range is 0.05 eV wide. Within that stretch it comes nearest at 1.08 eV, where ε is −15 + 59i across c and 8.7 + 46i along c."]}, "run_times": {"this_property": ["r²SCAN single point with independent-particle optics (4 atoms, 600 k-points, 60 bands, k·p interpolation between the k-points): 34 s on 4 vCPUs (AMD EPYC)."]}}